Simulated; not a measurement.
{"formula": "BaMg2Ag", "space_group": "R3m", "property": "Bader charges", "method": {"name": "r²SCAN, with Bader's analysis of the density", "program": "our DFT code", "known_error": "In our tests on over 100 crystals, our DFT code's and VASP's mean charges of an element differed by 0.01 e in the median, and by about 0.3 e at most, in perchlorates, where our DFT code's match a calculation with all the electrons."}, "notes": ["Sites are numbered by element in the order of the structure's list, and are given only where an element's atoms differ by 0.05 e or more.", "A Bader charge is not an oxidation state: in a salt it's usually smaller, and in an alloy it also counts how the atoms share the space.", "Our own script averages the atoms' charges, and gives any maximum of the density on a bond between two like atoms of a non-metal or metalloid to those atoms.", "Electrons between the atoms, as in an electride, count as an atom's unless the density has a maximum there."], "caution": "The crystal's structure or ground state is in some doubt; see the notes after the results.", "values": {"mean_charges_e": {"Ba": 1.11, "Mg": 0.84, "Ag": -2.8}, "charges_of_unlike_sites_e": {"Mg1": 0.65, "Mg2": 1.04}, "mean_basin_volumes_Å3": {"Ba": 35.6, "Mg": 18.6, "Ag": 53.3}}, "structure": {"cell": {"a": 4.938, "c": 17.931}, "sites": [["Ba", "3a", 0, 0, 0], ["Mg", "3a", 0, 0, 0.1955], ["Mg", "3a", 0, 0, 0.4787], ["Ag", "3a", 0, 0, 0.8113]], "relaxed_in": "r²SCAN", "starting_structure": "a calculated one from the Alexandria database"}, "ground_state": {"method": "r²SCAN", "program": "our DFT code", "energy_above_hull_meV_per_atom": 66, "magnetic_order": "ferromagnetic", "kind_of_order_is_decided_in_this_method": false}, "notes_on_the_results": {"notes": ["The remaining notes are on the crystal's structure and ground state.", "The crystal lies 66 meV per atom above another structure of this formula, one from Alexandria in space group Cmcm.", "The magnetic order is undecided, since no order with opposed spins was tried. DFT often gives a metal weak moments that the real one lacks, so this one's may not be real."]}, "run_times": {"this_property": ["Our DFT code, r²SCAN single point with Bader charges (4 atoms, 1,936 k-points, spin-polarised): 68 s on 16 vCPUs (Intel Xeon)."]}}